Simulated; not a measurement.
{"formula": "LuZnSn2", "space_group": "P4/nmm", "property": "plasma frequency and Fermi velocity", "method": {"name": "r²SCAN", "program": "The DFT code and BoltzTraP2 26.3.1", "known_error": "In our tests on 28 metals, its plasma frequencies missed the measured ones by 13% in the median and were mostly too high, most of all in the magnets Fe and FeSn, at 1.7 and 2.6 times the measured."}, "notes": ["BoltzTraP2 interpolated the bands from 1792 irreducible k-points. The sums over the Fermi surface are at 300 K, without spin–orbit coupling. The plasma frequency is Drude's, unscreened. All electrons are taken to have one mean free path λ, which isn't calculated. Correlations that make electrons heavier are left out.", "The remaining notes are on the crystal's structure and ground state.", "r²SCAN puts grey tin, the reference for Sn, about 0.1 eV per atom too far below white tin, the metal (against the real difference in Mehl et al., arXiv:2010.07168). So a metal's formation energy can be about 0.1 eV too high for each Sn atom, as our fit to measured intermetallics also finds, with a wide scatter. That changes its energy above the hull only where elemental Sn is a competing phase."], "structure": {"origin_choice": 2, "cell": {"a": 4.287, "c": 9.691}, "sites": [["Lu", "2c", 0.25, 0.25, 0.25], ["Zn", "2a", 0.75, 0.25, 0], ["Sn", "2b", 0.75, 0.25, 0.5], ["Sn", "2c", 0.25, 0.25, 0.8156]], "relaxed_in": "r²SCAN", "starting_structure": "a calculated one from the Materials Project"}, "values": {"plasma_frequency_eV": 5.55, "rms_fermi_velocity_1e5_m_per_s": 8.45, "resistivity_times_mean_free_path_1e-16_ohm_m2": 14.3, "lowest_plasma_frequency_eV": 4.39, "highest_plasma_frequency_eV": 6.04, "resistivity_times_mean_free_path_along_best_axis_1e-16_ohm_m2": 12.5, "resistivity_times_mean_free_path_along_worst_axis_1e-16_ohm_m2": 20.1}, "ground_state": {"method": "r²SCAN", "program": "dft", "energy_above_hull_meV_per_atom": 33, "magnetic_order": "none"}, "notes_on_the_results": {"notes": ["The plasma frequency is 6.04 eV in the ab plane and 4.39 along c, with a root mean square of 5.55. On their own k-mesh, these sums have 0.37 states per eV and atom at the Fermi level.", "The resistivity times λ is 12.5 × 10⁻¹⁶ Ω m² in the ab plane and 20.1 along c, with a harmonic mean of 14.3."]}, "run_times": {"this_property": ["r²SCAN single point with band energies, 2 runs (8 atoms, 256 k-points): 22 s (bands at 56 k-points) and 26 s (bands at 126 k-points) on 4 vCPUs (AMD EPYC).", "r²SCAN single point with band energies, 8 runs (8 atoms, 256 k-points): from 11 s (bands at 288 k-points) to 23 s (bands at 896 k-points) on 16 vCPUs (AMD EPYC), summing to 2.2 min.", "BoltzTraP2, band interpolation and Boltzmann transport, 5 runs (8 atoms, 4 bands): from 5 s (56 irreducible k-points) to 32 s (1,792 irreducible k-points) on 4 vCPUs (AMD EPYC), summing to 62 s.", "Together these used 42 vCPU-minutes."]}}